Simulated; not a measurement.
{"formula": "C6H4N10S2Zn", "space_group": "C2/c", "property": "effective masses", "method": {"name": "r²SCAN+rVV10 without spin–orbit coupling or phonons, as the bare bands' conductivity masses, averaged over each edge's carriers at 300 K", "program": "The DFT code and BoltzTraP2 26.3.1"}, "notes": ["A carrier's mass is the harmonic mean over directions.", "The distance to the next band is the least at one k-point, among the states within 0.1 eV of the edge.", "A density-of-states mass gives the effective density of states at 300 K, and can lie under the conductivity mass where a band isn't parabolic.", "Coordinates of k are in the reciprocal axes of the conventional cell.", "The remaining notes are on the crystal's structure and ground state.", "The gap in r²SCAN+rVV10 is typically 20 to 30% too narrow, by our tests."], "caution": "Some of these results are doubtful; see the notes after them.", "structure": {"cell": {"a": 11.827, "b": 5.728, "c": 17.767, "beta": 106.96}, "sites": [["Zn", "4e", 0, 0.2337, 0.25], ["C", "8f", 0.0428, 0.0763, 0.6201], ["C", "8f", 0.1518, 0.5098, 0.8852], ["C", "8f", 0.2268, 0.2239, 0.8329], ["N", "8f", 0.0213, 0.0634, 0.1627], ["N", "8f", 0.126, 0.4579, 0.3094], ["N", "8f", 0.1735, 0.3625, 0.7758], ["N", "8f", 0.2158, 0.3089, 0.9027], ["N", "8f", 0.2403, 0.3061, 0.0274], ["H", "8f", 0.1265, 0.3807, 0.4269], ["H", "8f", 0.2255, 0.4346, 0.1711], ["S", "8f", 0.0701, 0.2688, 0.5619]], "relaxed_in": "r²SCAN+rVV10", "starting_structure": "a measured one from the Crystallography Open Database"}, "values": {"electron_mass_mₑ": 3.9, "electron_masses_by_direction_mₑ": {"at 7° from the normal to the bc plane": 3.1, "along b": 3.8, "at 7° from c": 5.5}, "electron_density_of_states_mass_mₑ": 3.1, "effective_density_of_conduction_states_at_300_K_per_cm3": 1.4e+20, "conduction_bottom_at": "zone-boundary point k = (1, 0, 0)", "distance_to_the_next_conduction_band_eV": 0.0, "hole_mass_mₑ": 6.9, "hole_masses_by_direction_mₑ": {"along b": 2.8, "at 7° from c": 19, "at 7° from the normal to the bc plane": 39}, "hole_density_of_states_mass_mₑ": 9.7, "effective_density_of_valence_states_at_300_K_per_cm3": 7.5e+20, "valence_top_at": "near k = (0.02, 0.48, −0.02)", "distance_to_the_next_valence_band_eV": 0.0}, "ground_state": {"method": "r²SCAN+rVV10", "program": "dft", "energy_above_hull_meV_per_atom": 388, "magnetic_order": "none"}, "notes_on_the_results": {"on_the_method": {"known_error": "We have no test on bands as narrow as its electrons' and holes', whose masses depend strongly on the functional, and whose real carriers often hop as small polarons."}}, "run_times": {"this_property": ["r²SCAN+rVV10 single point with band energies, 6 runs (46 atoms, 15 k-points): from 6 s (bands at 1 k-point) to 66 s (bands at 320 k-points) on 16 vCPUs (AMD EPYC), summing to 3.4 min.", "BoltzTraP2, band interpolation and Boltzmann transport (46 atoms, 10 bands, 197 irreducible k-points): 5 s on 4 vCPUs (AMD EPYC).", "Together these used 54 vCPU-minutes."]}}